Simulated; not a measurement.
{"material": "CoAl(110) on Ta-ended Ta₂N(0001) (ε-Fe₂N structure)", "family": "metal films on conducting carbides and nitrides", "design": {"metal": "CoAl(110)", "substrate": "Ta2N(0001):Ta"}, "interface": "CoAl(110) on Ta-ended Ta₂N(0001) (ε-Fe₂N structure)", "metal_structure": "caesium chloride", "model": "A clean film on a clean face, at 0 K. It is strained to a common cell with at least six of its atoms to a layer, and never to a smaller one or a multiple of that, even where the two lattices match, so it usually meets the face at many different sites. The work of adhesion is the work to part them, or twice the metal's surface energy if that is less. The contact angle follows from it by the Young–Dupré equation.", "method": "r²SCAN+rVV10 with PAW at 450 eV, in the DFT code. The learned potential PET-MAD searched for the face's reconstruction and the film's placing, and DFT relaxed the lowest that it found, with the ceramic's lower half held and the film's outer layers rigid. There is no dipole correction. The metal's surface energy is for the film's own strain, by r²SCAN+rVV10, with its own PAW datasets and a smooth cutoff centred on 510 eV. The crystal was strained in the plane as the film is, and its planes' spacing was relaxed. A slab of eight such planes, with one cell in the plane and so no room to reconstruct, was relaxed, and counted from that crystal. With no strain that method gives 2.66 J/m², against 2.67 at 450 eV in the DFT code. Each material's crystal, the ceramic's surface energy and an insulator's band edges were calculated once beforehand, and aren't among this design's timed runs. The crystals and edges are from the DFT code, and a surface energy whose method isn't given above is from the DFT code.", "check_against_measurements": {"summary": "The work of adhesion was compared with published wetting, mostly read at second hand (Samsonov 1980, Xiao 1996, Nicholas 1998, Frage 2002, and others). Nearly all is of liquid drops, whose works were divided by 0.78, the median ratio of the liquids' measured tensions to the calculated surface energies. Only six pairs on these crystals were scored, too few for a verdict. Changes between Ag, Cu, Co and Ni on TiN were 0.89 J/m² off, against 1.68 for predicting none. The one change of substrate was 2.7 J/m² off, against a single doubtful angle for Co on ZrN, so the least change is supported only for a change of metal. On TiN and TiC, Ag, Cu, Co and Sn came out 0.5 to 1.2 J/m² too high. Pairs that reacted in the laboratory or were disputed were left out, though some are allowed here, such as Co on TiC. The angle was not scored, and the height is unchecked. Those six are all on the rock salt structure. Two that were found later, Cu on Mo₂C and Ag on Ti₂SnC, were missed by 0.1 and 0.2 J/m². The second was calculated to wet fully, so its value is just twice silver's surface energy. The other structures are unchecked, as are films of Sb, Bi and compounds.", "properties": {"work of adhesion": {"bar": "missed, with an error in a change of 1.30 J/m² where at most 0.45 was allowed, on 4 independent changes where 8 were needed", "least_change_taken_as_resolved": "1.5 J/m²"}}}, "warnings": ["This face's ending names its highest atoms, or an ionic crystal's highest cation, which needn't make up its whole outer plane.", "The film is perfectly ordered, and none of its elements is let gather at a face. Its contact angle is only formal."], "caution": "Some of these results are doubtful; see the notes after them.", "work_of_adhesion_J_per_m2": 4.88, "work_to_part_J_per_m2": 4.88, "work_to_part_before_sides_relax_J_per_m2": 6.02, "work_to_part_by_PET_MAD_J_per_m2": 4.57, "given_back_as_sides_relax_J_per_m2": {"film": 1.02, "ceramic": 0.12}, "contact_angle_degrees": 14, "metal_surface_energy_J_per_m2": 2.48, "ceramic_surface_energy_mean_of_both_faces_J_per_m2": 3.24, "first_layer_above_highest_ceramic_atom_angstrom": 2.22, "first_layer_to_nearest_ceramic_atom": {"Al–Ta": {"least_angstrom": 2.6, "mean_angstrom": 2.69, "film_atoms": 12, "film_atoms_near_the_least": 12, "near_means_within_angstrom": 0.35}, "Al–N": {"least_angstrom": 3.69, "mean_angstrom": 4.17, "film_atoms": 12, "film_atoms_near_the_least": 2, "near_means_within_angstrom": 0.35}, "Co–Ta": {"least_angstrom": 2.52, "mean_angstrom": 2.6, "film_atoms": 12, "film_atoms_near_the_least": 12, "near_means_within_angstrom": 0.35}, "Co–N": {"least_angstrom": 3.37, "mean_angstrom": 3.89, "film_atoms": 12, "film_atoms_near_the_least": 3, "near_means_within_angstrom": 0.35}}, "in_the_top_angstrom_of_a_cell_of_the_bare_face": "3 Ta", "area_angstrom2": 120.7, "film_principal_strains": [-0.044, -0.0633], "angle_as_laid_between_film_shortest_in_plane_bond_and_face_shortest_repeat_degrees": 4.7, "k_mesh": [5, 1, 1], "crystals": ["Ta₂N is indexed in P-31m, with a = 5.279 Å, c = 4.921 Å, as DFT relaxed it. It started from the Materials Project's entry mp-1079438, which PET-MAD relaxed first.", "CoAl is indexed in Pm-3m, with a = 2.818 Å, as DFT relaxed it. It started from the Materials Project's entry mp-284, which PET-MAD relaxed first."], "structure_relaxed_by_PET_MAD": {"cell_angstrom": [[5.279, 0.0, 0.0], [-2.639, 22.858, 0.0], [0.0, 0.0, 27.835]], "elements": ["Ta", "Ta", "Ta", "Ta", "Ta", "Ta", "Ta", "Ta", "Ta", "Ta", "Ta", "Ta", "Ta", "Ta", "Ta", "N", "N", "N", "N", "N", "Ta", "Ta", "Ta", "Ta", "Ta", "Ta", "Ta", "Ta", "Ta", "Ta", "Ta", "Ta", "Ta", "Ta", "Ta", "N", "N", "N", "N", "N", "N", "N", "N", "N", "N", "Ta", "Ta", "Ta", "Ta", "Ta", "Ta", "Ta", "Ta", "Ta", "Ta", "Ta", "Ta", "Ta", "Ta", "Ta", "N", "N", "N", "N", "N", "Ta", "Ta", "Ta", "Ta", "Ta", "Ta", "Ta", "Ta", "Ta", "Ta", "Ta", "Ta", "Ta", "Ta", "Ta", "N", "N", "N", "N", "N", "N", "N", "N", "N", "N", "Al", "Al", "Al", "Al", "Al", "Al", "Al", "Al", "Al", "Al", "Al", "Al", "Co", "Co", "Co", "Co", "Co", "Co", "Co", "Co", "Co", "Co", "Co", "Co", "Al", "Al", "Al", "Al", "Al", "Al", "Al", "Al", "Al", "Al", "Al", "Al", "Co", "Co", "Co", "Co", "Co", "Co", "Co", "Co", "Co", "Co", "Co", "Co", "Al", "Al", "Al", "Al", "Al", "Al", "Al", "Al", "Al", "Al", "Al", "Al", "Co", "Co", "Co", "Co", "Co", "Co", "Co", "Co", "Co", "Co", "Co", "Co", "Al", "Al", "Al", "Al", "Al", "Al", "Al", "Al", "Al", "Al", "Al", "Al", "Co", "Co", "Co", "Co", "Co", "Co", "Co", "Co", "Co", "Co", "Co", "Co"], "positions_angstrom": [[1.846, 15.271, 13.881], [1.804, 6.108, 13.705], [-0.896, 10.648, 13.941], [-0.889, 19.873, 13.704], [4.414, 1.553, 13.897], [-0.869, 16.754, 13.901], [4.375, 7.662, 13.944], [1.803, 12.197, 13.706], [1.752, 21.287, 13.703], [1.852, 3.033, 13.886], [1.782, 18.265, 13.888], [1.76, 9.152, 13.917], [-0.787, 13.678, 13.687], [1.782, 0.037, 13.886], [4.493, 4.63, 13.69], [0.021, 18.266, 12.604], [-0.03, 9.148, 12.635], [2.657, 13.736, 12.54], [0.02, 0.034, 12.603], [2.656, 4.56, 12.544], [0.882, 16.772, 11.404], [0.831, 7.638, 11.41], [3.512, 12.207, 11.307], [-1.748, 21.365, 11.361], [3.511, 3.061, 11.34], [3.51, 15.23, 11.333], [3.508, 6.081, 11.301], [0.83, 10.653, 11.404], [0.891, 19.787, 11.357], [0.882, 1.52, 11.395], [-1.738, 18.273, 11.374], [3.49, 9.144, 11.423], [0.908, 13.729, 11.334], [3.54, 0.018, 11.374], [0.906, 4.562, 11.337], [2.63, 16.772, 10.111], [2.614, 7.64, 10.121], [0.011, 12.188, 10.103], [0.012, 21.34, 10.117], [0.003, 3.036, 10.103], [0.005, 15.258, 10.103], [0.011, 6.104, 10.104], [2.616, 10.652, 10.123], [2.654, 19.811, 10.118], [2.633, 1.522, 10.111], [1.76, 15.238, 8.859], [1.76, 6.095, 8.859], [-0.879, 10.667, 8.859], [-0.879, 19.81, 8.859], [4.4, 1.523, 8.859], [-0.879, 16.764, 8.859], [-0.879, 7.62, 8.859], [1.76, 12.192, 8.859], [1.76, 21.335, 8.859], [1.76, 3.049, 8.859], [1.759, 18.287, 8.859], [1.759, 9.143, 8.859], [-0.881, 13.715, 8.859], [1.759, 0.0, 8.859], [4.398, 4.572, 8.859], [0.0, 18.286, 7.675], [0.0, 9.143, 7.675], [2.64, 13.715, 7.675], [-2.639, 22.858, 7.675], [2.64, 4.571, 7.675], [0.904, 16.722, 6.427], [0.904, 7.578, 6.427], [3.543, 12.15, 6.427], [-1.736, 21.294, 6.427], [3.543, 3.007, 6.427], [-1.736, 15.279, 6.427], [3.543, 6.136, 6.427], [0.903, 10.707, 6.427], [0.903, 19.851, 6.427], [0.903, 1.564, 6.427], [-1.805, 18.287, 6.427], [3.474, 9.143, 6.427], [0.834, 13.715, 6.427], [3.474, -0.0, 6.427], [0.834, 4.572, 6.427], [2.64, 16.763, 5.5], [2.64, 7.62, 5.5], [0.001, 12.191, 5.5], [0.001, 21.335, 5.5], [0.001, 3.048, 5.5], [0.0, 15.239, 5.5], [0.0, 6.095, 5.5], [2.64, 10.667, 5.5], [2.64, 19.81, 5.5], [2.64, 1.524, 5.5], [1.706, 18.725, 16.45], [1.706, 22.517, 16.194], [1.723, 26.263, 16.163], [1.754, 30.06, 16.482], [1.754, 33.958, 16.481], [1.724, 37.753, 16.166], [4.345, 18.643, 16.195], [4.346, 22.433, 16.448], [4.355, 26.345, 16.442], [4.391, 30.149, 16.196], [4.39, 33.869, 16.196], [4.356, 37.673, 16.439], [2.984, 16.77, 16.113], [3.023, 20.567, 15.776], [3.098, 24.387, 16.111], [3.066, 28.227, 15.8], [3.01, 32.009, 16.153], [3.065, 35.791, 15.792], [5.736, 16.774, 16.112], [5.663, 20.591, 15.776], [5.624, 24.389, 16.113], [0.427, 28.204, 15.869], [0.49, 32.009, 16.172], [0.427, 35.814, 15.864], [1.729, 16.767, 18.294], [1.726, 20.593, 18.223], [1.727, 24.389, 18.211], [1.738, 28.181, 18.223], [1.739, 32.008, 18.315], [1.738, 35.834, 18.225], [4.366, 16.767, 18.212], [4.366, 20.564, 18.222], [4.368, 24.389, 18.293], [4.373, 28.212, 18.217], [4.379, 32.007, 18.231], [4.373, 35.804, 18.215], [3.058, 18.675, 18.347], [3.032, 22.483, 18.352], [3.036, 26.294, 18.344], [3.076, 30.103, 18.362], [3.076, 33.914, 18.362], [3.036, 37.722, 18.344], [5.671, 18.675, 18.352], [5.698, 22.483, 18.347], [5.705, 26.298, 18.335], [0.403, 30.099, 18.352], [0.403, 33.917, 18.352], [0.426, 37.718, 18.335], [1.732, 18.673, 20.343], [1.732, 22.483, 20.343], [1.732, 26.293, 20.343], [1.732, 30.103, 20.343], [1.732, 33.912, 20.343], [1.732, 37.722, 20.343], [4.371, 18.673, 20.343], [4.371, 22.483, 20.343], [4.371, 26.293, 20.343], [4.371, 30.103, 20.343], [4.371, 33.912, 20.343], [4.371, 37.722, 20.343], [3.051, 16.768, 20.343], [3.051, 20.578, 20.343], [3.051, 24.388, 20.343], [3.051, 28.198, 20.343], [3.051, 32.007, 20.343], [3.051, 35.817, 20.343], [5.691, 16.768, 20.343], [5.691, 20.578, 20.343], [5.691, 24.388, 20.343], [0.412, 28.198, 20.343], [0.412, 32.007, 20.343], [0.412, 35.817, 20.343], [1.732, 16.768, 22.335], [1.732, 20.578, 22.335], [1.732, 24.388, 22.335], [1.732, 28.198, 22.335], [1.732, 32.007, 22.335], [1.732, 35.817, 22.335], [4.371, 16.768, 22.335], [4.371, 20.578, 22.335], [4.371, 24.388, 22.335], [4.371, 28.198, 22.335], [4.371, 32.007, 22.335], [4.371, 35.817, 22.335], [3.051, 18.673, 22.335], [3.051, 22.483, 22.335], [3.051, 26.293, 22.335], [3.051, 30.103, 22.335], [3.051, 33.912, 22.335], [3.052, 37.722, 22.335], [5.691, 18.673, 22.335], [5.691, 22.483, 22.335], [5.691, 26.293, 22.335], [0.412, 30.103, 22.335], [0.412, 33.912, 22.335], [0.412, 37.722, 22.335]]}, "structure_relaxed_by_DFT": {"cell_angstrom": [[5.279, 0.0, 0.0], [-2.639, 22.858, 0.0], [0.0, 0.0, 27.835]], "elements": ["Ta", "Ta", "Ta", "Ta", "Ta", "Ta", "Ta", "Ta", "Ta", "Ta", "Ta", "Ta", "Ta", "Ta", "Ta", "N", "N", "N", "N", "N", "Ta", "Ta", "Ta", "Ta", "Ta", "Ta", "Ta", "Ta", "Ta", "Ta", "Ta", "Ta", "Ta", "Ta", "Ta", "N", "N", "N", "N", "N", "N", "N", "N", "N", "N", "Ta", "Ta", "Ta", "Ta", "Ta", "Ta", "Ta", "Ta", "Ta", "Ta", "Ta", "Ta", "Ta", "Ta", "Ta", "N", "N", "N", "N", "N", "Ta", "Ta", "Ta", "Ta", "Ta", "Ta", "Ta", "Ta", "Ta", "Ta", "Ta", "Ta", "Ta", "Ta", "Ta", "N", "N", "N", "N", "N", "N", "N", "N", "N", "N", "Al", "Al", "Al", "Al", "Al", "Al", "Al", "Al", "Al", "Al", "Al", "Al", "Co", "Co", "Co", "Co", "Co", "Co", "Co", "Co", "Co", "Co", "Co", "Co", "Al", "Al", "Al", "Al", "Al", "Al", "Al", "Al", "Al", "Al", "Al", "Al", "Co", "Co", "Co", "Co", "Co", "Co", "Co", "Co", "Co", "Co", "Co", "Co", "Al", "Al", "Al", "Al", "Al", "Al", "Al", "Al", "Al", "Al", "Al", "Al", "Co", "Co", "Co", "Co", "Co", "Co", "Co", "Co", "Co", "Co", "Co", "Co", "Al", "Al", "Al", "Al", "Al", "Al", "Al", "Al", "Al", "Al", "Al", "Al", "Co", "Co", "Co", "Co", "Co", "Co", "Co", "Co", "Co", "Co", "Co", "Co"], "positions_angstrom": [[1.863, 15.332, 13.828], [1.768, 6.093, 13.682], [-1.051, 10.624, 13.884], [-0.903, 19.883, 13.706], [4.412, 1.526, 13.872], [-0.866, 16.765, 13.875], [4.223, 7.666, 13.884], [1.769, 12.195, 13.68], [1.736, 21.263, 13.708], [1.858, 2.957, 13.828], [1.831, 18.27, 13.867], [1.696, 9.145, 13.897], [-0.789, 13.685, 13.673], [1.832, 0.024, 13.867], [4.487, 4.608, 13.675], [0.017, 18.279, 12.606], [-0.056, 9.144, 12.612], [2.638, 13.74, 12.537], [0.017, 0.009, 12.608], [2.636, 4.547, 12.539], [0.881, 16.76, 11.402], [0.843, 7.619, 11.407], [3.522, 12.191, 11.329], [-1.749, 21.35, 11.367], [3.516, 3.042, 11.334], [3.517, 15.244, 11.333], [3.521, 6.094, 11.329], [0.842, 10.667, 11.406], [0.89, 19.795, 11.366], [0.88, 1.526, 11.401], [-1.757, 18.278, 11.374], [3.482, 9.143, 11.388], [0.893, 13.733, 11.332], [3.521, 0.007, 11.375], [0.891, 4.553, 11.333], [2.63, 16.771, 10.119], [2.616, 7.626, 10.126], [0.008, 12.183, 10.111], [0.011, 21.334, 10.123], [0.002, 3.031, 10.106], [0.002, 15.256, 10.106], [0.008, 6.104, 10.111], [2.616, 10.661, 10.125], [2.651, 19.811, 10.123], [2.63, 1.515, 10.119], [1.76, 15.238, 8.859], [1.76, 6.095, 8.859], [-0.879, 10.667, 8.859], [-0.879, 19.81, 8.859], [4.4, 1.523, 8.859], [-0.879, 16.764, 8.859], [-0.879, 7.62, 8.859], [1.76, 12.192, 8.859], [1.76, 21.335, 8.859], [1.76, 3.049, 8.859], [1.759, 18.287, 8.859], [1.759, 9.143, 8.859], [-0.881, 13.715, 8.859], [1.759, 0.0, 8.859], [4.398, 4.572, 8.859], [0.0, 18.286, 7.675], [0.0, 9.143, 7.675], [2.64, 13.715, 7.675], [-2.639, 22.858, 7.675], [2.64, 4.571, 7.675], [0.904, 16.722, 6.427], [0.904, 7.578, 6.427], [3.543, 12.15, 6.427], [-1.736, 21.294, 6.427], [3.543, 3.007, 6.427], [-1.736, 15.279, 6.427], [3.543, 6.136, 6.427], [0.903, 10.707, 6.427], [0.903, 19.851, 6.427], [0.903, 1.564, 6.427], [-1.805, 18.287, 6.427], [3.474, 9.143, 6.427], [0.834, 13.715, 6.427], [3.474, -0.0, 6.427], [0.834, 4.572, 6.427], [2.64, 16.763, 5.5], [2.64, 7.62, 5.5], [0.001, 12.191, 5.5], [0.001, 21.335, 5.5], [0.001, 3.048, 5.5], [0.0, 15.239, 5.5], [0.0, 6.095, 5.5], [2.64, 10.667, 5.5], [2.64, 19.81, 5.5], [2.64, 1.524, 5.5], [1.73, 18.722, 16.43], [1.727, 22.528, 16.162], [1.76, 26.26, 16.163], [1.812, 30.045, 16.436], [1.812, 33.968, 16.436], [1.759, 37.749, 16.163], [4.367, 18.623, 16.163], [4.369, 22.43, 16.43], [4.394, 26.364, 16.397], [4.459, 30.142, 16.193], [4.458, 33.869, 16.194], [4.392, 37.646, 16.398], [3.003, 16.761, 16.13], [3.034, 20.577, 15.806], [3.137, 24.394, 16.095], [3.111, 28.218, 15.727], [3.061, 32.006, 16.1], [3.112, 35.792, 15.72], [5.777, 16.758, 16.093], [5.673, 20.574, 15.81], [5.642, 24.391, 16.13], [0.486, 28.211, 15.775], [0.549, 32.006, 16.159], [0.484, 35.801, 15.771], [1.756, 16.763, 18.29], [1.751, 20.59, 18.219], [1.757, 24.39, 18.213], [1.773, 28.181, 18.218], [1.778, 32.006, 18.3], [1.773, 35.831, 18.218], [4.397, 16.763, 18.213], [4.39, 20.563, 18.219], [4.396, 24.39, 18.29], [4.408, 28.212, 18.215], [4.417, 32.006, 18.225], [4.407, 35.799, 18.216], [3.084, 18.671, 18.314], [3.055, 22.481, 18.319], [3.073, 26.291, 18.314], [3.111, 30.102, 18.332], [3.111, 33.909, 18.332], [3.072, 37.721, 18.315], [5.695, 18.672, 18.319], [5.723, 22.482, 18.314], [5.733, 26.297, 18.303], [0.447, 30.099, 18.324], [0.448, 33.913, 18.325], [0.453, 37.715, 18.304], [1.762, 18.672, 20.336], [1.762, 22.482, 20.336], [1.762, 26.291, 20.336], [1.762, 30.101, 20.336], [1.762, 33.911, 20.336], [1.762, 37.721, 20.336], [4.402, 18.672, 20.336], [4.402, 22.482, 20.336], [4.402, 26.291, 20.336], [4.402, 30.101, 20.336], [4.402, 33.911, 20.336], [4.402, 37.721, 20.336], [3.082, 16.767, 20.336], [3.082, 20.577, 20.336], [3.082, 24.386, 20.336], [3.082, 28.196, 20.336], [3.082, 32.006, 20.336], [3.082, 35.816, 20.336], [5.722, 16.767, 20.336], [5.722, 20.577, 20.336], [5.722, 24.386, 20.336], [0.443, 28.196, 20.336], [0.443, 32.006, 20.336], [0.443, 35.816, 20.336], [1.762, 16.767, 22.328], [1.762, 20.577, 22.328], [1.762, 24.386, 22.328], [1.762, 28.196, 22.328], [1.762, 32.006, 22.328], [1.762, 35.816, 22.328], [4.402, 16.767, 22.328], [4.402, 20.577, 22.328], [4.402, 24.386, 22.328], [4.402, 28.196, 22.328], [4.402, 32.006, 22.328], [4.402, 35.816, 22.328], [3.082, 18.672, 22.328], [3.082, 22.482, 22.328], [3.082, 26.291, 22.328], [3.082, 30.101, 22.328], [3.082, 33.911, 22.328], [3.082, 37.721, 22.328], [5.722, 18.672, 22.328], [5.722, 22.482, 22.328], [5.722, 26.291, 22.328], [0.443, 30.101, 22.328], [0.443, 33.911, 22.328], [0.443, 37.721, 22.328]]}, "notes_on_the_results": {"warnings": ["To fit the cell, the film's area is reduced by over 5%. The metal's surface energy is that strained film's. The comparison with measurements used unstrained ones, so it doesn't test this one.", "The work to part, the contact angle and any cap on the work of adhesion are the strained film's too. A thick film or a drop would shed the strain, and its values would need a less strained cell."]}, "run_times": ["search of a film's placings with PET-MAD (186 atoms): 134 s on 16 vCPUs (AMD EPYC).", "r²SCAN+rVV10 relaxation of a slab, 5 runs (90 to 186 atoms): 86 to 1,263 s each on 16 vCPUs (AMD EPYC, Intel Xeon).", "r²SCAN+rVV10 relaxation of a metal's crystal and slab, 2 runs (16 atoms): 21 to 39 s each on 16 vCPUs (AMD EPYC, Intel Xeon)."]}